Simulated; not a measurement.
{"formula": "IrSb2O6", "space_group": "P4_2/mnm", "property": "band gap", "method": {"name": "HSE06, without phonons or spin–orbit coupling, but for the values that name the coupling", "program": "dft", "known_error": "In our tests HSE06 closed several narrow gaps, of up to 0.3 eV, and an optical one of 0.75 eV. A zero can also be false where the real crystal has a lower symmetry."}, "notes": ["The calculation keeps the crystal's symmetry, so it could miss a gap that needs orbitals or charges to order, or atoms to pair."], "values": {"band_gap_eV": 0.0, "band_gap_with_spin_orbit_eV": 0.0}, "structure": {"cell": {"a": 4.734, "c": 9.684}, "sites": [["Ir", "2a", 0, 0, 0], ["Sb", "4e", 0, 0, 0.3341], ["O", "4f", 0.3063, 0.3063, 0], ["O", "8j", 0.3092, 0.3092, 0.3337]], "relaxed_in": "r²SCAN", "starting_structure": "a guess, made by putting other elements into another crystal's structure, and relaxing or resizing it with learned potentials"}, "ground_state": {"method": "r²SCAN", "program": "dft", "energy_above_hull_meV_per_atom": 118, "band_gap_eV": 0.0, "band_gap_with_spin_orbit_eV": 0.0, "magnetic_order": "none"}, "notes_on_the_results": {"notes": ["When HSE06 is made self-consistent with spin–orbit coupling, there is still no gap."]}, "run_times": {"this_property": ["HSE06 single point with band energies (18 atoms, 64 k-points, bands at 3 k-points): 33 s on 16 vCPUs (Intel Xeon).", "HSE06 single point (18 atoms, 64 k-points): 25 s on 16 vCPUs (Intel Xeon).", "r²SCAN+SOC single point with band energies (18 atoms, 128 k-points, with a search for the band edges over many further k-points): 9 s on 16 vCPUs (AMD EPYC).", "HSE06+SOC single point (18 atoms, 64 k-points): 3.1 min on 16 vCPUs (Intel Xeon).", "Together these used 68 vCPU-minutes."]}}